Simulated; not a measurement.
{"material": "amorphous SiO₂/largely crystalline HfO₂ with an oxide layer of Be, at 10.9×10¹⁴ cations/cm²", "family": "thinner and thicker dipole layers between amorphous silica and largely crystalline hafnia", "design": {"dopant": "Be", "codopant": null, "share": 50, "cations": 12}, "added_cations_1e14_per_cm2": {"Be": 10.88}, "method": "Learned potentials made this structure. NEP89 quenched the two films, and PET-MAD relaxed them, and then, with every mass set to 25 u, melted the middle of the stack at 5000 K, held it at 3200 K for 4.5 ps, cooled it to 1400 K in 9 ps and then to 100 K, and relaxed it. r²SCAN at 500 eV (PAW, Γ point, dipole correction) then relaxed it for up to 12 steps, towards 0.12 eV/Å. Atoms tagged 0 stayed where the potentials put them, and those tagged 2 moved as one body. The undoped stacks' and crystalline oxides' values were calculated beforehand in the DFT code, with the same PAW files. A threshold shift is the vacuum step of a blank, which is the same stack with a layer of HfO₂, less this stack's. The blank's layer has as many cations as this one. What HSE06 adds to the blank is taken from a blank with eight. No cell was tested for whether bonds still join the silica to the hafnia.", "check_against_measurements": "At this dose the method failed its check. With La, Al and Y, mean shifts from the blank were 0.37 V off, where predicting no shift gives 0.29, though the three came out in the measured order. From the stack with no layer, which wasn't the check's zero, they were 0.20 V off. The measured values were interpolated or scaled from other doses, and the other elements and quantities are unchecked at this one. No measured shift was compared for Be.", "limits": "There is no silicon channel, gate metal or fixed charge, and the layer was put at the interface by hand. The potentials have no explicit long-range electrostatics. PET-MAD's energies favour large dipoles more than r²SCAN's do, so it probably exaggerates differences between layers. The slab's free faces can set its gap. The melt's height is fixed by an assumed volume for each oxide, which the added thickness mostly repeats.", "note": "This is one small glass. Its step scatters from glass to glass by 0.6 to 1.2 V, depending on the layer, so only the mean of many is a prediction. A state's shares are as the DFT code divides it among the atoms, and another division would give other shares.", "zero_of_the_shifts": "The blank only adds HfO₂ to HfO₂, which should shift nothing, yet its vacuum step lies 0.41 ± 0.05 V from that of the stack with no layer, for an unknown cause. So the zero of these shifts is unsure by about that much, and those from the blank were mostly more negative than the measured ones. This layer's mean shift is negative from the blank and positive from the stack with no layer, so the calculation doesn't show which way it moves a threshold.", "threshold_shift_of_all_cells_V": {"mean": -0.054, "standard_error": 0.084, "cells": 128, "mean_from_the_stack_with_no_layer": 0.356}, "r2SCAN": {"vacuum_step_hafnia_less_silica_eV": -2.175, "slab_gap_eV": 3.672, "highest_filled_state_shares": {"Si": 0.03, "O": 0.93, "Hf": 0.0, "Be": 0.04}, "lowest_empty_state_shares": {"Si": 0.0, "O": 0.39, "Hf": 0.6, "Be": 0.01}, "threshold_shift_V": 0.452, "largest_force_left_eV_per_angstrom": 0.105, "dopants": {"Be": {"effective_coordination_number": 3.11, "oxygen_bond_angstrom": 1.577, "share_of_its_oxygens_on_Si": 0.55, "share_of_its_oxygens_on_Hf": 0.68}}, "Si_O_Si_bridges": 37, "oxygens_on_one_Si": 22, "O_O_bonds": 0}, "structure_from_the_learned_potentials": {"cell_angstrom": [10.5, 10.5, 28.0], "elements": "Si Si O O Si O O Si O Si Si Si O O O O Si Si O O O O Si O O O O O Si O Si O O O O O Si O Si O Si O O O O O O O O O Si O Si Si Si Si O Si O O O O O Si Si O O O O O O Si O O O O O O Hf O O O O O Hf O O Hf O Hf O O Hf O O O Hf Hf O Hf Hf O O Hf O O O O Hf Hf O Hf Hf Hf O O O O Hf O O O O O O O Hf O Hf Hf O O Hf O O O O Hf Hf Hf O Hf O O Be O O O Be Be O O O Be Be Be Be O O O Be Be Be O O Be O Be", "tags": "100111101110010111010010101001011010100111000111111010001110000100111010112212212112222221111121121222211212222121211112221111112122212121211122111111111111111111111111", "positions_angstrom": [[2.185, 5.598, 15.487], [10.06, 7.42, 6.205], [2.42, 7.739, 7.343], [3.581, 8.008, 9.623], [0.975, 2.154, 15.306], [0.364, 3.338, 9.254], [8.4, 6.365, 9.715], [6.4, 3.985, 6.751], [8.762, 7.447, 15.213], [5.288, 4.213, 11.1], [7.662, 6.274, 15.504], [7.18, 6.887, 5.899], [9.618, 8.591, 7.257], [6.952, 0.488, 10.976], [2.889, 2.609, 8.268], [0.446, 9.49, 9.658], [1.177, 1.126, 11.678], [7.771, 4.868, 9.456], [6.654, 5.325, 5.809], [10.283, 1.936, 11.394], [2.307, 5.9, 5.548], [6.117, 7.909, 5.168], [8.148, 7.128, 11.154], [0.992, 3.598, 6.742], [4.074, 4.092, 10.007], [8.722, 7.001, 5.339], [9.408, 8.171, 11.472], [6.251, 1.048, 8.315], [8.091, 9.01, 7.622], [5.288, 0.529, 13.098], [3.432, 8.661, 8.194], [2.025, 0.886, 10.344], [8.69, 1.57, 9.29], [0.709, 1.144, 8.189], [0.571, 5.539, 15.156], [4.889, 4.062, 7.321], [9.634, 2.638, 10.066], [2.571, 5.163, 8.022], [4.986, 8.916, 5.793], [1.476, 7.754, 11.283], [1.504, 0.076, 9.06], [0.672, 10.106, 12.25], [0.806, 8.001, 5.301], [0.138, 6.085, 6.966], [6.625, 2.439, 6.17], [8.265, 4.765, 15.368], [6.36, 4.961, 10.197], [7.935, 6.088, 12.372], [5.712, 2.778, 11.758], [8.663, 3.874, 10.368], [3.109, 7.966, 11.176], [2.778, 10.134, 8.186], [0.335, 8.84, 11.149], [1.266, 2.675, 8.076], [3.678, 4.028, 8.388], [6.469, 0.862, 6.69], [3.652, 6.639, 11.799], [5.707, 2.084, 13.243], [2.122, 6.971, 16.492], [7.447, 4.266, 7.951], [7.717, 10.283, 6.634], [4.834, 8.659, 7.399], [3.55, 8.438, 5.106], [7.397, 0.591, 9.447], [1.484, 5.181, 6.796], [7.299, 7.582, 7.384], [5.287, 5.07, 12.544], [7.89, 9.571, 9.095], [2.181, 1.835, 12.636], [5.354, 0.035, 5.766], [6.856, 8.095, 11.247], [2.321, 7.546, 5.729], [3.519, 9.369, 11.802], [6.394, 6.469, 14.488], [3.531, 4.37, 22.842], [5.976, 7.864, 22.89], [1.607, 1.793, 16.753], [6.296, 6.112, 21.078], [7.413, 0.864, 21.358], [4.794, 8.073, 15.996], [3.575, 6.109, 20.882], [4.076, 9.223, 18.198], [4.941, 0.838, 19.229], [8.83, 9.612, 20.881], [7.413, 4.363, 21.364], [8.784, 7.865, 22.839], [3.53, 0.865, 22.833], [2.164, 7.861, 21.36], [5.971, 0.86, 22.883], [2.751, 6.092, 18.444], [8.241, 9.906, 13.782], [2.206, 3.067, 14.79], [0.927, 9.624, 18.766], [7.09, 2.221, 14.185], [8.777, 0.866, 22.834], [7.768, 4.382, 19.123], [3.376, 9.572, 16.165], [10.078, 6.112, 22.467], [7.173, 6.552, 17.047], [2.164, 4.364, 21.364], [4.829, 9.61, 22.462], [6.295, 2.614, 21.076], [1.05, 9.613, 21.08], [6.696, 9.652, 12.432], [4.392, 0.788, 16.49], [5.975, 4.359, 22.894], [0.369, 0.806, 14.594], [8.823, 2.618, 20.882], [4.827, 6.111, 22.47], [2.161, 0.864, 21.362], [3.574, 2.62, 20.883], [8.531, 6.194, 18.681], [7.416, 7.862, 21.363], [8.63, 2.584, 18.596], [1.045, 6.112, 21.073], [2.266, 0.666, 19.291], [9.863, 8.416, 18.172], [1.937, 7.817, 19.248], [1.594, 2.563, 18.581], [8.782, 4.37, 22.84], [3.577, 9.61, 20.877], [1.044, 2.613, 21.072], [4.625, 6.363, 18.413], [6.48, 9.799, 17.549], [2.066, 4.432, 19.316], [1.476, 9.39, 16.881], [4.02, 2.925, 16.244], [0.186, 8.709, 14.522], [10.076, 9.612, 22.469], [5.672, 7.906, 17.828], [0.726, 7.86, 22.89], [0.72, 0.864, 22.891], [4.826, 2.613, 22.468], [8.847, 10.239, 16.42], [0.724, 4.36, 22.89], [10.353, 3.37, 18.281], [3.533, 7.863, 22.832], [8.334, 9.858, 18.346], [10.075, 2.613, 22.466], [0.167, 7.651, 16.304], [7.597, 0.976, 19.276], [8.744, 1.109, 15.082], [6.3, 9.611, 21.07], [8.823, 6.114, 20.881], [4.32, 2.194, 19.456], [7.414, 7.912, 19.173], [2.774, 4.663, 16.71], [3.214, 5.739, 14.299], [3.924, 5.826, 12.966], [3.919, 10.188, 19.421], [8.012, 2.315, 16.652], [10.078, 2.979, 15.228], [4.443, 2.715, 14.062], [5.284, 0.296, 17.786], [6.581, 5.864, 12.986], [7.158, 3.34, 15.727], [1.094, 9.911, 13.992], [10.09, 0.631, 18.707], [5.252, 8.683, 13.553], [5.755, 3.655, 16.231], [2.994, 2.572, 13.583], [9.15, 8.717, 14.32], [5.393, 7.694, 14.637], [2.735, 9.851, 14.308], [3.682, 2.818, 18.237], [4.01, 9.726, 13.189], [9.943, 6.044, 17.415], [9.862, 4.521, 15.33]]}, "structure_after_r2SCAN": {"cell_angstrom": [10.5, 10.5, 28.0], "elements": "Si Si O O Si O O Si O Si Si Si O O O O Si Si O O O O Si O O O O O Si O Si O O O O O Si O Si O Si O O O O O O O O O Si O Si Si Si Si O Si O O O O O Si Si O O O O O O Si O O O O O O Hf O O O O O Hf O O Hf O Hf O O Hf O O O Hf Hf O Hf Hf O O Hf O O O O Hf Hf O Hf Hf Hf O O O O Hf O O O O O O O Hf O Hf Hf O O Hf O O O O Hf Hf Hf O Hf O O Be O O O Be Be O O O Be Be Be Be O O O Be Be Be O O Be O Be", "tags": "100111101110010111010010101001011010100111000111111010001110000100111010112212212112222221111121121222211212222121211112221111112122212121211122111111111111111111111111", "positions_angstrom": [[1.869, 5.69, 15.416], [10.06, 7.42, 6.205], [2.42, 7.739, 7.343], [3.586, 8.044, 9.651], [0.676, 2.24, 15.254], [0.349, 3.346, 9.241], [8.302, 6.398, 9.743], [6.4, 3.985, 6.751], [8.461, 7.566, 15.162], [5.206, 4.236, 11.081], [7.366, 6.388, 15.45], [7.18, 6.887, 5.899], [9.618, 8.591, 7.257], [6.85, 0.56, 10.94], [2.889, 2.609, 8.268], [0.464, 9.445, 9.644], [1.09, 1.161, 11.655], [7.72, 4.892, 9.458], [6.654, 5.325, 5.809], [10.213, 1.987, 11.386], [2.307, 5.9, 5.548], [6.117, 7.909, 5.168], [8.097, 7.151, 11.196], [0.992, 3.598, 6.742], [3.986, 4.142, 10.01], [8.722, 7.001, 5.339], [9.446, 8.079, 11.469], [6.251, 1.048, 8.315], [8.091, 9.01, 7.622], [5.089, 0.703, 13.15], [3.432, 8.661, 8.194], [1.958, 0.9, 10.342], [8.675, 1.585, 9.278], [0.709, 1.144, 8.189], [0.253, 5.631, 15.111], [4.889, 4.062, 7.321], [9.598, 2.675, 10.042], [2.571, 5.163, 8.022], [4.986, 8.916, 5.793], [1.571, 7.875, 11.389], [1.492, 0.067, 9.052], [0.553, 10.148, 12.216], [0.806, 8.001, 5.301], [0.138, 6.085, 6.966], [6.625, 2.439, 6.17], [7.973, 4.885, 15.341], [6.292, 4.944, 10.17], [7.779, 6.099, 12.386], [5.618, 2.822, 11.751], [8.634, 3.912, 10.358], [3.186, 8.167, 11.224], [2.778, 10.134, 8.186], [0.329, 8.831, 11.148], [1.266, 2.675, 8.076], [3.678, 4.028, 8.388], [6.469, 0.862, 6.69], [3.83, 7.011, 12.06], [5.491, 2.244, 13.269], [1.811, 7.086, 16.396], [7.447, 4.266, 7.951], [7.717, 10.283, 6.634], [4.834, 8.659, 7.399], [3.55, 8.438, 5.106], [7.385, 0.604, 9.439], [1.484, 5.181, 6.796], [7.299, 7.582, 7.384], [5.115, 5.094, 12.501], [7.888, 9.58, 9.1], [2.083, 1.859, 12.63], [5.354, 0.035, 5.766], [6.853, 8.183, 11.323], [2.321, 7.546, 5.729], [3.623, 9.618, 11.724], [6.108, 6.584, 14.421], [3.106, 4.489, 22.797], [5.552, 7.983, 22.844], [1.204, 1.882, 16.736], [5.871, 6.231, 21.032], [6.988, 0.984, 21.312], [4.435, 8.122, 15.968], [3.15, 6.228, 20.836], [3.718, 9.338, 18.162], [4.54, 0.943, 19.214], [8.405, 9.731, 20.835], [6.989, 4.482, 21.318], [8.359, 7.984, 22.793], [3.105, 0.984, 22.787], [1.74, 7.98, 21.314], [5.547, 0.979, 22.837], [2.378, 6.212, 18.387], [8.003, 10.032, 13.717], [1.94, 3.117, 14.775], [0.534, 9.742, 18.709], [6.847, 2.404, 14.224], [8.353, 0.986, 22.789], [7.397, 4.509, 19.084], [3.045, 9.655, 16.12], [9.653, 6.231, 22.421], [6.852, 6.687, 16.984], [1.74, 4.483, 21.318], [4.405, 9.729, 22.416], [5.87, 2.734, 21.03], [0.625, 9.732, 21.034], [6.448, 9.77, 12.393], [4.031, 0.899, 16.466], [5.55, 4.478, 22.848], [0.096, 0.893, 14.53], [8.399, 2.737, 20.836], [4.402, 6.23, 22.424], [1.737, 0.983, 21.316], [3.15, 2.739, 20.838], [8.184, 6.314, 18.628], [6.991, 7.981, 21.318], [8.259, 2.705, 18.568], [0.621, 6.231, 21.027], [1.876, 0.784, 19.247], [9.482, 8.533, 18.147], [1.543, 7.926, 19.198], [1.238, 2.695, 18.529], [8.357, 4.489, 22.794], [3.153, 9.729, 20.832], [0.62, 2.732, 21.027], [4.252, 6.488, 18.405], [6.099, 9.906, 17.506], [1.681, 4.572, 19.27], [1.133, 9.485, 16.841], [3.74, 3.056, 16.23], [-0.085, 8.809, 14.479], [9.652, 9.731, 22.423], [5.316, 7.997, 17.788], [0.302, 7.979, 22.844], [0.296, 0.983, 22.845], [4.402, 2.732, 22.423], [8.522, 10.325, 16.374], [0.3, 4.479, 22.844], [9.987, 3.486, 18.274], [3.109, 7.982, 22.786], [7.945, 9.978, 18.298], [9.651, 2.732, 22.421], [-0.157, 7.766, 16.263], [7.196, 1.097, 19.232], [8.47, 1.204, 15.045], [5.876, 9.73, 21.024], [8.399, 6.234, 20.835], [3.937, 2.308, 19.426], [7.029, 8.016, 19.139], [2.443, 4.776, 16.667], [2.896, 5.727, 14.213], [3.781, 5.896, 12.986], [3.505, 10.308, 19.38], [7.737, 2.409, 16.626], [9.788, 3.078, 15.151], [4.22, 2.91, 14.044], [4.89, 0.383, 17.772], [6.377, 5.957, 12.933], [6.866, 3.406, 15.691], [0.845, 9.993, 13.936], [9.685, 0.737, 18.688], [5.085, 8.915, 13.662], [5.486, 3.754, 16.269], [2.776, 2.695, 13.58], [8.883, 8.839, 14.271], [5.115, 7.814, 14.621], [2.494, 9.943, 14.248], [3.333, 2.948, 18.202], [3.878, 9.954, 13.205], [9.645, 6.173, 17.413], [9.547, 4.615, 15.244]]}, "run_times": ["melt and quench of 2 cells with the learned potential PET-MAD, 64 runs (168 atoms): 2,757 to 4,748 s each on 4 vCPUs (AMD EPYC, Intel Xeon).", "r²SCAN relaxation, 128 runs (168 atoms): 110 to 756 s each on 16 vCPUs (AMD EPYC, Intel Xeon).", "HSE06 single point, 4 runs (168 atoms): 396 to 638 s each on 16 vCPUs (AMD EPYC, Intel Xeon)."]}